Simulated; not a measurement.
{"formula": "RbRh(SO4)2", "space_group": "C2/m", "property": "band gap", "method": {"name": "HSE06, without phonons or spin–orbit coupling, but for the values that name the coupling", "program": "dft", "known_error": "In our tests on 13 compounds of Ru, Rh or Os without moments, to which it gave under 2.3 eV, HSE06's gap was always wider than the measured one, by 0.35 eV on average."}, "notes": ["If this gap lies between the filled and the empty d levels of Rh, excitations within that shell can absorb light far below it.", "Coordinates of k are in the reciprocal axes of the conventional cell."], "structure": {"cell": {"a": 8.006, "b": 5.196, "c": 8.221, "beta": 97.31}, "sites": [["Rb", "2a", 0, 0, 0], ["Rh", "2c", 0, 0, 0.5], ["S", "4i", 0.381, 0, 0.6872], ["O", "4i", 0.2543, 0, 0.5397], ["O", "4i", 0.3165, 0, 0.8438], ["O", "8j", 0.0086, 0.2668, 0.3198]], "relaxed_in": "r²SCAN", "starting_structure": "a calculated one, made by putting other elements into a structure from the Materials Project or the Crystallography Open Database and relaxing it with the learned potential PET-OMat"}, "values": {"band_gap_eV": 3.44, "gap_type": "indirect, but nearly direct", "valence_top_at": "zone-boundary point k = (0.5, 0.5, −0.5)", "conduction_bottom_at": "zone-boundary point k = (0.5, 0.5, 0)", "least_direct_gap_eV": 3.45, "least_direct_gap_at": "zone-boundary point k = (0.5, 0.5, −0.5)", "band_gap_with_spin_orbit_eV": 3.44}, "ground_state": {"method": "r²SCAN", "program": "dft", "energy_above_hull_meV_per_atom": 0, "band_gap_eV": 1.83, "magnetic_order": "none"}, "notes_on_the_results": {"notes": ["Spin–orbit coupling doesn't change the gap in r²SCAN on this structure, and so is taken not to change HSE06's."]}, "run_times": {"this_property": ["HSE06 single point with band energies (12 atoms, 64 k-points, bands at 4 k-points): 11 s on 16 vCPUs (AMD EPYC).", "r²SCAN+SOC single point with band energies (12 atoms, 64 k-points, with a search for the band edges over many further k-points): 19 s on 16 vCPUs (Intel Xeon).", "Together these used 8.0 vCPU-minutes.", "Of these, the runs added for a study of the band edges with spin–orbit coupling (methods run: r²SCAN+SOC) used 5.1 vCPU-minutes.", "A calculation may also rest on runs that weren't added for it."]}}